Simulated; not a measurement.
{"formula": "Ba(OH)2·H2O", "space_group": "Pmc2_1", "property": "spin–orbit splittings at the band edges", "method": {"name": "r²SCAN with spin–orbit coupling", "program": "dft", "known_error": "In our tests on 11 semiconductors with no atom heavier than tellurium, r²SCAN's split-off energies were typically 5% under the measured ones (in Carrier and Wei, arXiv:cond-mat/0403409), while its gaps are usually too narrow, and its spin splittings have had only one test against measurement (Sakano et al., arXiv:1205.3005)."}, "notes": ["The bands, and so the gap, were made self-consistent with spin–orbit coupling, with no atom moved.", "The remaining notes are on the crystal's structure and ground state.", "A crystal with this formula and space group has been made, but this one began from another, predicted structure, and needn't have the same arrangement of atoms.", "The gap in r²SCAN+rVV10 is typically 20 to 30% too narrow, by our tests."], "structure": {"cell": {"a": 3.974, "b": 6.872, "c": 5.82}, "sites": [["Ba", "2a", 0, 0.1813, 0], ["O", "2a", 0, 0.2771, 0.5017], ["O", "2b", 0.5, 0.0128, 0.7416], ["O", "2b", 0.5, 0.4727, 0.9461], ["H", "2b", 0.5, 0.0965, 0.6082], ["H", "2b", 0.5, 0.4788, 0.7795], ["H", "4c", 0.1992, 0.3662, 0.4844]], "relaxed_in": "r²SCAN+rVV10", "starting_structure": "a calculated one from the Alexandria database"}, "values": {"r²SCAN_gap_without_the_coupling_eV": 4.99, "r²SCAN_gap_with_the_coupling_eV": 4.99, "valence_top_at": "Γ", "conduction_bottom_at": "Γ", "valence_spin_splitting_meV": 0, "valence_spin_splitting_coefficient_α_eV_Å": "under 0.05", "conduction_spin_splitting_meV": 0, "conduction_spin_splitting_coefficient_α_eV_Å": "under 0.05"}, "ground_state": {"method": "r²SCAN+rVV10", "program": "dft", "energy_above_hull_meV_per_atom": 2, "magnetic_order": "none"}, "notes_on_the_results": {"notes": ["Without the coupling, neither edge is a threefold level that lies clear of the other bands, so no split-off energy is given.", "Spins at the valence edge: the band's two branches lie within 1 meV of each other. Near Γ they have no splitting that is linear in k, or one with a coefficient under 0.05 eV Å. The fit gives about 0.020, which is too small to be resolved here.", "Spins at the conduction edge: the band's two branches lie within 1 meV of each other. Near Γ they have no splitting that is linear in k, or one with a coefficient under 0.05 eV Å. The fit gives about 0.015, which is too small to be resolved here."]}, "run_times": {"this_property": ["r²SCAN single point, 2 runs (16 atoms): 11 s (60 k-points) and 23 s (224 k-points) on 4 vCPUs (Intel Xeon).", "r²SCAN single point with band energies (16 atoms, 60 k-points, bands at 87 k-points): 10 s on 16 vCPUs (Intel Xeon).", "r²SCAN single point with band energies (16 atoms, 60 k-points, bands at 4 k-points): 10 s on 4 vCPUs (Intel Xeon).", "r²SCAN+SOC single point with band energies (16 atoms, 60 k-points, with a search for the band edges over many further k-points): 30 s on 16 vCPUs (Intel Xeon).", "Together these used 14 vCPU-minutes."]}}